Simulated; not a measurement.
{"formula": "Zr6RuSi2", "space_group": "P-62m", "property": "orbital make-up of the electronic states", "method": {"name": "r²SCAN, with Löwdin's projections of the states", "program": "our DFT code", "known_error": "In our tests on 61 crystals, our DFT code and VASP agreed within 0.05 eV on a centre and 1 point on a share nine times in ten, but another choice of orbitals often changes a share by 10 to 60% of itself, and typically moves a centre by 0.1 eV, or by 0.3 for an early metal's d and 0.7 for a metal's p."}, "notes": ["Our DFT code projects the states on free atoms' orbitals, made orthogonal by Löwdin's method, and our own script averages over energy, so counts and shares are approximate.", "A shell's centre is the mean energy of the middle 80% of its filled states, over all its element's atoms, and its marks are the means around their 10% and 90% points. Its count includes its share of the bonds, so a formally empty shell has one too.", "Energies are from the Fermi level, and states are counted down to −12 eV, or −17 for Zr 4d and Si 3p. A shell may have gaps between its marks, so its centre is a mean and needn't be a level. Weight in a distant band can pull a mark far out, and the centre too.", "Densities of states are of both spins, and are converged to about 5%, except beside narrow peaks and in dips. Those at the Fermi level are averaged over about 0.1 eV, so beside a steep edge they take in its tail.", "The rest of the states lies in shells that aren't named, such as most elements' outer s, or in no orbital, as between the atoms. Most metals' empty p shells aren't projected on, so their neighbours' counts and shares take in part of that weight."], "values": {"filled_shells": {"Zr 4d": {"electrons_per_atom": 3.1, "centre_eV": -1.74, "lower_mark_eV": -4.2, "upper_mark_eV": -0.3}, "Ru 4d": {"electrons_per_atom": 7.3, "centre_eV": -2.78, "lower_mark_eV": -3.7, "upper_mark_eV": -1.4}, "Si 3p": {"electrons_per_atom": 3.1, "centre_eV": -2.62, "lower_mark_eV": -4.1, "upper_mark_eV": -0.9}}, "states_at_the_fermi_level_per_eV_per_atom": 1.13, "mean_states_per_eV_per_atom_in_ranges_from_the_fermi_level": {"−1.5 to 0 eV": 0.93, "−0.3 to 0 eV": 0.97, "0 to 0.3 eV": 1.03, "0 to 1.5 eV": 0.63}, "shares_at_the_fermi_level_percent": {"Zr 4d": 73, "Ru 4d": 8, "Si 3p": 7, "the rest": 13}, "states_at_the_fermi_level_per_eV_per_atom_of_its_element": {"Zr 4d": 1.23, "Ru 4d": 0.77, "Si 3p": 0.35}}, "structure": {"cell": {"a": 7.581, "c": 3.563}, "sites": [["Zr", "3f", 0.4136, 0, 0], ["Zr", "3g", 0.742, 0, 0.5], ["Ru", "1a", 0, 0, 0], ["Si", "2d", "1/3", "2/3", 0.5]], "relaxed_in": "r²SCAN", "starting_structure": "a calculated one from the Alexandria database"}, "ground_state": {"method": "r²SCAN", "program": "our DFT code", "energy_above_hull_meV_per_atom": 114, "magnetic_order": "none"}, "notes_on_the_results": {"notes": ["Within 1.5 eV of the Fermi level the density of states, per eV and atom and averaged over about 0.1 eV, is highest (1.43) at −0.70 eV. It stays above half of that from −1.18 to +0.33 eV. Within 1.5 eV of the Fermi level it is lowest (0.29) at −1.30 eV."]}, "run_times": {"this_property": ["Our DFT code, r²SCAN single point with density of states (9 atoms, 360 k-points, 1,800-point k-mesh for the density of states): 36 s on 16 vCPUs (Intel Xeon)."]}}